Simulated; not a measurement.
{"material": "amorphous ZnZrO₃ on 4H-SiC", "family": "amorphous insulators on GaN and silicon carbide", "design": {"channel": "4H-SiC", "host": "Zr", "guest": "Zn", "share": 0.5, "nitrogen": 0}, "what": "one periodic stack of amorphous ZnZrO₃ and 4H-SiC(0001), with two interfaces", "formula": "Zn21Zr21C120H24O75Si120", "method": "Quenched from the melt with the learned potential PET-MAD, and partly relaxed in r²SCAN with the channel's inner planes held. The barriers use this stack's line-up, HSE06 edges for the channel, and dielectric-dependent PBE0 edges for the vibrating glass. The channel is two mirrored halves, whose backs are capped with hydrogen and face each other across a gap.", "check_against_measurements": {"summary": "Barriers for holes were compared with 18 photoemission values from three groups, mostly of simple oxides on GaN. A change of insulator within one group's values was 0.63 eV off, against 1.03 eV for predicting no change, but among the metal oxides alone it was hardly better than predicting no change. Barriers for electrons failed the same check (1.6 eV off, no better than no change), and oxynitrides, the interface's own dipole and the other properties are unchecked.", "properties": {"barrier for holes": {"bar": "missed, with an error in a change of 0.63 eV, where 0.5 was allowed and predicting no change gives 1.03", "least_change_taken_as_resolved": "0.65 eV"}}, "failed": {"barrier for electrons": "an error in a change of 1.63 eV, against a bar of 0.50 and 1.60 for predicting no change"}}, "known_limit": "Against 12 measured cases on GaN and SiC, ten of this method's conduction edges were within about 0.8 eV, as often high as low. MgO's was about 3 eV too low, and that of an oxide of Al and Ti 1.5 eV too high. So a change in the barrier for electrons between insulators was no better than predicting none.", "caveats": ["By our own rule, a cell is partly crystallised if its cations' strongest Bragg peak is over half a perfect crystal's. Glassy ones have 0.15 to 0.4 of it, and some lie between.", "The hybrid's gaps of these glasses can miss those of real films by about 2 eV either way. Silica's is 9.9 eV against a measured 8.9 (Afanas'ev and Stesmans, 2000), and MgO's barriers on GaN are 2.3 eV for holes and 0.1 for electrons, against a measured 1.2 and 2.8 (Supardan and colleagues, 2019)."], "quench_ps": 14.4, "partly_crystallised": false, "strongest_bragg_peak_of_the_cations": 0.221, "barriers_ev": {"electrons": 0.007, "holes": 1.924}, "r2scan_gap_at_one_k_point_ev": 2.487, "largest_force_left_ev_angstrom": 0.127, "structure_from_learned_potential": {"lattice_angstrom": [[9.228, 5.328, 0.0], [-9.228, 5.328, 0.0], [0.0, 0.0, 46.134]], "sites_fractional": [["Si", 0.9993, 0.5021, 0.5942], ["Si", 0.1665, 0.8364, 0.5943], ["Si", 0.0005, 0.0046, 0.5939], ["Si", 0.1677, 0.3388, 0.5937], ["Si", 0.3344, 0.6696, 0.5947], ["Si", 0.3336, 0.1694, 0.594], ["Si", 0.5009, 0.5057, 0.5939], ["Si", 0.669, 0.8387, 0.5947], ["Si", 0.4967, 0.002, 0.5943], ["Si", 0.6689, 0.3375, 0.594], ["Si", 0.8337, 0.6719, 0.5928], ["Si", 0.8322, 0.1681, 0.595], ["C", 0.1668, 0.6686, 0.5811], ["C", 0.3322, 0.0028, 0.5801], ["C", 0.1681, 0.1709, 0.5806], ["C", 0.3345, 0.5039, 0.5801], ["C", 0.5005, 0.8364, 0.5812], ["C", 0.501, 0.337, 0.581], ["C", 0.6666, 0.6711, 0.5803], ["C", 0.8337, 0.0033, 0.5804], ["C", 0.666, 0.1688, 0.581], ["C", 0.8342, 0.5033, 0.5802], ["C", 0.0011, 0.8378, 0.5804], ["C", 0.9987, 0.3353, 0.5808], ["Si", 0.1667, 0.6669, 0.5398], ["Si", 0.333, 0.0004, 0.5394], ["Si", 0.1669, 0.1673, 0.5396], ["Si", 0.3336, 0.5008, 0.5394], ["Si", 0.5001, 0.8338, 0.5399], ["Si", 0.5, 0.3338, 0.5397], ["Si", 0.6664, 0.6675, 0.5394], ["Si", 0.8332, 0.0005, 0.5396], ["Si", 0.6665, 0.1669, 0.5398], ["Si", 0.8335, 0.5003, 0.5394], ["Si", 0.0003, 0.8343, 0.5395], ["Si", 0.9995, 0.3335, 0.5397], ["C", 0.1667, 0.5, 0.5259], ["C", 0.3333, 0.8333, 0.5259], ["C", 0.1667, 1.0, 0.5259], ["C", 0.3333, 0.3333, 0.5259], ["C", 0.5, 0.6667, 0.5259], ["C", 0.5, 0.1667, 0.5259], ["C", 0.6667, 0.5, 0.5259], ["C", 0.8333, 0.8333, 0.5259], ["C", 0.6667, 1.0, 0.5259], ["C", 0.8333, 0.3333, 0.5259], ["C", 0.0, 0.6667, 0.5259], ["C", 0.0, 0.1667, 0.5259], ["Si", 0.1667, 0.5, 0.4849], ["Si", 0.3333, 0.8333, 0.4849], ["Si", 0.1667, 1.0, 0.4849], ["Si", 0.3333, 0.3333, 0.4849], ["Si", 0.5, 0.6667, 0.4849], ["Si", 0.5, 0.1667, 0.4849], ["Si", 0.6667, 0.5, 0.4849], ["Si", 0.8333, 0.8333, 0.4849], ["Si", 0.6667, 1.0, 0.4849], ["Si", 0.8333, 0.3333, 0.4849], ["Si", 0.0, 0.6667, 0.4849], ["Si", 0.0, 0.1667, 0.4849], ["C", 0.1667, 0.6667, 0.4712], ["C", 0.3333, 0.0, 0.4712], ["C", 0.1667, 0.1667, 0.4712], ["C", 0.3333, 0.5, 0.4712], ["C", 0.5, 0.8333, 0.4712], ["C", 0.5, 0.3333, 0.4712], ["C", 0.6667, 0.6667, 0.4712], ["C", 0.8333, 0.0, 0.4712], ["C", 0.6667, 0.1667, 0.4712], ["C", 0.8333, 0.5, 0.4712], ["C", 0.0, 0.8333, 0.4712], ["C", 0.0, 0.3333, 0.4712], ["Si", 0.1667, 0.6667, 0.4303], ["Si", 0.3333, 0.0, 0.4303], ["Si", 0.1667, 0.1667, 0.4303], ["Si", 0.3333, 0.5, 0.4303], ["Si", 0.5, 0.8333, 0.4303], ["Si", 0.5, 0.3333, 0.4303], ["Si", 0.6667, 0.6667, 0.4303], ["Si", 0.8333, 0.0, 0.4303], ["Si", 0.6667, 0.1667, 0.4303], ["Si", 0.8333, 0.5, 0.4303], ["Si", 0.0, 0.8333, 0.4303], ["Si", 0.0, 0.3333, 0.4303], ["C", 1.0, 0.5, 0.4168], ["C", 0.1667, 0.8333, 0.4168], ["C", 0.0, 0.0, 0.4168], ["C", 0.1667, 0.3333, 0.4168], ["C", 0.3333, 0.6667, 0.4168], ["C", 0.3333, 0.1667, 0.4168], ["C", 0.5, 0.5, 0.4168], ["C", 0.6667, 0.8333, 0.4168], ["C", 0.5, 1.0, 0.4168], ["C", 0.6667, 0.3333, 0.4168], ["C", 0.8333, 0.6667, 0.4168], ["C", 0.8333, 0.1667, 0.4168], ["Si", 1.0, 0.5, 0.3757], ["Si", 0.1667, 0.8333, 0.3757], ["Si", 0.0, 0.0, 0.3757], ["Si", 0.1667, 0.3333, 0.3757], ["Si", 0.3333, 0.6667, 0.3757], ["Si", 0.3333, 0.1667, 0.3757], ["Si", 0.5, 0.5, 0.3757], ["Si", 0.6667, 0.8333, 0.3757], ["Si", 0.5, 1.0, 0.3757], ["Si", 0.6667, 0.3333, 0.3757], ["Si", 0.8333, 0.6667, 0.3757], ["Si", 0.8333, 0.1667, 0.3757], ["C", 0.1667, 0.6667, 0.362], ["C", 0.3333, 0.0, 0.362], ["C", 0.1667, 0.1667, 0.362], ["C", 0.3333, 0.5, 0.362], ["C", 0.5, 0.8333, 0.362], ["C", 0.5, 0.3333, 0.362], ["C", 0.6667, 0.6667, 0.362], ["C", 0.8333, 0.0, 0.362], ["C", 0.6667, 0.1667, 0.362], ["C", 0.8333, 0.5, 0.362], ["C", 0.0, 0.8333, 0.362], ["C", 0.0, 0.3333, 0.362], ["H", 0.1667, 0.6667, 0.3388], ["H", 0.3333, 0.0, 0.3388], ["H", 0.1667, 0.1667, 0.3388], ["H", 0.3333, 0.5, 0.3388], ["H", 0.5, 0.8333, 0.3388], ["H", 0.5, 0.3333, 0.3388], ["H", 0.6667, 0.6667, 0.3388], ["H", 0.8333, 0.0, 0.3388], ["H", 0.6667, 0.1667, 0.3388], ["H", 0.8333, 0.5, 0.3388], ["H", 0.0, 0.8333, 0.3388], ["H", 0.0, 0.3333, 0.3388], ["Si", 0.0048, 0.5012, 0.0003], ["Si", 0.1659, 0.8343, 0.9995], ["Si", 0.0009, 0.9982, 0.0013], ["Si", 0.1689, 0.3312, 0.0016], ["Si", 0.3334, 0.667, 0.9981], ["Si", 0.3358, 0.1671, 0.0001], ["Si", 0.5004, 0.4985, 0.0008], ["Si", 0.666, 0.8335, 0.9998], ["Si", 0.4998, 0.0008, 0.9996], ["Si", 0.6744, 0.3371, 0.9975], ["Si", 0.8353, 0.6687, 0.0009], ["Si", 0.8353, 0.1649, 0.9995], ["C", 0.1687, 0.6691, 0.0132], ["C", 0.3333, 0.9996, 0.0132], ["C", 0.1684, 0.1644, 0.0144], ["C", 0.3346, 0.5007, 0.0135], ["C", 0.5003, 0.834, 0.0131], ["C", 0.5048, 0.3332, 0.0129], ["C", 0.6668, 0.6671, 0.0135], ["C", 0.8337, 0.9991, 0.0137], ["C", 0.6695, 0.1684, 0.0123], ["C", 0.8364, 0.5016, 0.0132], ["C", 0.0012, 0.8332, 0.0143], ["C", 0.0006, 0.3318, 0.0135], ["Si", 0.1673, 0.6674, 0.0542], ["Si", 0.3332, 0.9996, 0.0543], ["Si", 0.1671, 0.1661, 0.0549], ["Si", 0.3336, 0.5006, 0.0544], ["Si", 0.4998, 0.8333, 0.0541], ["Si", 0.5013, 0.3332, 0.0542], ["Si", 0.6665, 0.6669, 0.0546], ["Si", 0.8331, 0.9999, 0.0546], ["Si", 0.6673, 0.1673, 0.0539], ["Si", 0.8335, 0.5, 0.0543], ["Si", 0.0004, 0.8332, 0.0549], ["Si", 0.9998, 0.3329, 0.0546], ["C", 0.1667, 0.5, 0.0681], ["C", 0.3333, 0.8333, 0.0681], ["C", 0.1667, 1.0, 0.0681], ["C", 0.3333, 0.3333, 0.0681], ["C", 0.5, 0.6667, 0.0681], ["C", 0.5, 0.1667, 0.0681], ["C", 0.6667, 0.5, 0.0681], ["C", 0.8333, 0.8333, 0.0681], ["C", 0.6667, 1.0, 0.0681], ["C", 0.8333, 0.3333, 0.0681], ["C", 0.0, 0.6667, 0.0681], ["C", 0.0, 0.1667, 0.0681], ["Si", 0.1667, 0.5, 0.1092], ["Si", 0.3333, 0.8333, 0.1092], ["Si", 0.1667, 1.0, 0.1092], ["Si", 0.3333, 0.3333, 0.1092], ["Si", 0.5, 0.6667, 0.1092], ["Si", 0.5, 0.1667, 0.1092], ["Si", 0.6667, 0.5, 0.1092], ["Si", 0.8333, 0.8333, 0.1092], ["Si", 0.6667, 1.0, 0.1092], ["Si", 0.8333, 0.3333, 0.1092], ["Si", 0.0, 0.6667, 0.1092], ["Si", 0.0, 0.1667, 0.1092], ["C", 0.1667, 0.6667, 0.1228], ["C", 0.3333, 0.0, 0.1228], ["C", 0.1667, 0.1667, 0.1228], ["C", 0.3333, 0.5, 0.1228], ["C", 0.5, 0.8333, 0.1228], ["C", 0.5, 0.3333, 0.1228], ["C", 0.6667, 0.6667, 0.1228], ["C", 0.8333, 0.0, 0.1228], ["C", 0.6667, 0.1667, 0.1228], ["C", 0.8333, 0.5, 0.1228], ["C", 0.0, 0.8333, 0.1228], ["C", 0.0, 0.3333, 0.1228], ["Si", 0.1667, 0.6667, 0.1637], ["Si", 0.3333, 0.0, 0.1637], ["Si", 0.1667, 0.1667, 0.1637], ["Si", 0.3333, 0.5, 0.1637], ["Si", 0.5, 0.8333, 0.1637], ["Si", 0.5, 0.3333, 0.1637], ["Si", 0.6667, 0.6667, 0.1637], ["Si", 0.8333, 0.0, 0.1637], ["Si", 0.6667, 0.1667, 0.1637], ["Si", 0.8333, 0.5, 0.1637], ["Si", 0.0, 0.8333, 0.1637], ["Si", 0.0, 0.3333, 0.1637], ["C", 1.0, 0.5, 0.1773], ["C", 0.1667, 0.8333, 0.1773], ["C", 0.0, 0.0, 0.1773], ["C", 0.1667, 0.3333, 0.1773], ["C", 0.3333, 0.6667, 0.1773], ["C", 0.3333, 0.1667, 0.1773], ["C", 0.5, 0.5, 0.1773], ["C", 0.6667, 0.8333, 0.1773], ["C", 0.5, 1.0, 0.1773], ["C", 0.6667, 0.3333, 0.1773], ["C", 0.8333, 0.6667, 0.1773], ["C", 0.8333, 0.1667, 0.1773], ["Si", 1.0, 0.5, 0.2183], ["Si", 0.1667, 0.8333, 0.2183], ["Si", 0.0, 0.0, 0.2183], ["Si", 0.1667, 0.3333, 0.2183], ["Si", 0.3333, 0.6667, 0.2183], ["Si", 0.3333, 0.1667, 0.2183], ["Si", 0.5, 0.5, 0.2183], ["Si", 0.6667, 0.8333, 0.2183], ["Si", 0.5, 1.0, 0.2183], ["Si", 0.6667, 0.3333, 0.2183], ["Si", 0.8333, 0.6667, 0.2183], ["Si", 0.8333, 0.1667, 0.2183], ["C", 0.1667, 0.6667, 0.232], ["C", 0.3333, 0.0, 0.232], ["C", 0.1667, 0.1667, 0.232], ["C", 0.3333, 0.5, 0.232], ["C", 0.5, 0.8333, 0.232], ["C", 0.5, 0.3333, 0.232], ["C", 0.6667, 0.6667, 0.232], ["C", 0.8333, 0.0, 0.232], ["C", 0.6667, 0.1667, 0.232], ["C", 0.8333, 0.5, 0.232], ["C", 0.0, 0.8333, 0.232], ["C", 0.0, 0.3333, 0.232], ["H", 0.1667, 0.6667, 0.2552], ["H", 0.3333, 0.0, 0.2552], ["H", 0.1667, 0.1667, 0.2552], ["H", 0.3333, 0.5, 0.2552], ["H", 0.5, 0.8333, 0.2552], ["H", 0.5, 0.3333, 0.2552], ["H", 0.6667, 0.6667, 0.2552], ["H", 0.8333, 0.0, 0.2552], ["H", 0.6667, 0.1667, 0.2552], ["H", 0.8333, 0.5, 0.2552], ["H", 0.0, 0.8333, 0.2552], ["H", 0.0, 0.3333, 0.2552], ["O", 0.5711, 0.7456, 0.8682], ["O", 0.0081, 0.0115, 0.7385], ["O", 0.0106, 0.6929, 0.6841], ["Zr", 0.6769, 0.1558, 0.872], ["Zn", 0.1804, 0.6988, 0.705], ["Zr", 0.6723, 0.6396, 0.8768], ["O", 0.6851, 0.023, 0.6819], ["O", 0.3901, 0.326, 0.8042], ["Zn", 0.1651, 0.5031, 0.6511], ["O", 0.995, 0.5022, 0.6303], ["O", 0.8394, 0.1086, 0.8569], ["O", 0.7902, 0.74, 0.9125], ["Zn", 0.792, 0.5985, 0.7717], ["Zn", 0.8506, 0.4753, 0.8558], ["O", 0.1728, 0.528, 0.6915], ["O", 0.3276, 0.6657, 0.9634], ["O", 0.3406, 0.3326, 0.683], ["Zr", 0.9237, 0.2481, 0.8184], ["O", 0.7476, 0.281, 0.831], ["O", 0.3414, 0.1716, 0.9646], ["O", 0.2876, 0.7654, 0.8444], ["O", 0.6134, 0.0045, 0.9039], ["O", 0.505, 0.5113, 0.6298], ["O", 0.6647, 0.8338, 0.9639], ["Zn", 0.3313, 0.5067, 0.7057], ["O", 0.2032, 0.8909, 0.7965], ["O", 0.1699, 0.2413, 0.8595], ["Zn", 0.6491, 0.9871, 0.9438], ["Zn", 0.7073, 0.9028, 0.8424], ["Zn", 0.2015, 0.2799, 0.8173], ["O", 0.6756, 0.346, 0.6299], ["O", 0.0008, 0.0178, 0.6292], ["O", 0.6828, 0.8793, 0.8023], ["Zr", 0.98, 0.8216, 0.9341], ["O", 0.1682, 0.3112, 0.9666], ["O", 0.84, 0.1531, 0.9632], ["Zn", 0.4865, 0.1798, 0.7141], ["Zr", 0.3105, 0.974, 0.6602], ["Zn", 0.6552, 0.1457, 0.6519], ["O", 0.1813, 0.9832, 0.849], ["O", 0.6995, 0.3521, 0.9617], ["O", 0.9981, 0.9928, 0.9653], ["Zr", 0.5769, 0.3285, 0.8179], ["Zr", 0.1673, 0.1722, 0.7127], ["Zn", 0.6662, 0.1939, 0.7695], ["O", 0.3337, 0.1471, 0.7409], ["O", 0.7539, 0.3557, 0.8925], ["O", 0.4757, 0.1821, 0.8517], ["O", 0.8362, 0.6824, 0.9652], ["O", 0.3943, 0.1748, 0.9097], ["O", 0.6739, 0.5052, 0.8452], ["O", 0.8437, 0.8492, 0.6842], ["O", 0.3628, 0.8765, 0.6909], ["Zr", 0.8466, 0.0003, 0.6612], ["Zr", 0.1369, 0.3915, 0.8843], ["O", 0.0046, 0.1047, 0.8068], ["O", 0.4809, 0.1002, 0.795], ["Zr", 0.0083, 0.8297, 0.8229], ["O", 0.2869, 0.5877, 0.8907], ["O", 0.493, 0.6944, 0.6934], ["O", 0.9868, 0.6374, 0.9195], ["O", 0.8357, 0.6735, 0.6281], ["Zr", 0.3582, 0.9788, 0.8299], ["Zr", 0.4131, 0.8016, 0.8814], ["O", 0.8221, 0.1587, 0.6305], ["Zn", 0.2993, 0.1612, 0.8736], ["Zr", 0.3165, 0.9481, 0.7581], ["Zr", 0.5502, 0.8893, 0.7123], ["Zn", 0.5088, 0.6931, 0.6519], ["O", 0.1477, 0.8197, 0.7342], ["O", 0.6877, 0.4759, 0.6799], ["O", 0.2617, 0.3619, 0.7368], ["O", 0.6856, 0.396, 0.7796], ["Zr", 0.868, 0.5595, 0.6564], ["Zr", 0.9599, 0.812, 0.7138], ["Zr", 0.0222, 0.1701, 0.9388], ["O", 0.3348, 0.1732, 0.6303], ["O", 0.5328, 0.9733, 0.8501], ["O", 0.3084, 0.8508, 0.9113], ["Zn", 0.649, 0.6624, 0.9445], ["O", 0.1896, 0.0266, 0.6861], ["O", 0.5002, 0.0066, 0.9641], ["O", 0.3362, 0.664, 0.6302], ["O", 0.8098, 0.6573, 0.734], ["O", 0.1552, 0.8399, 0.9633], ["O", 0.0065, 0.4171, 0.8567], ["O", 0.9717, 0.312, 0.9155], ["O", 0.1694, 0.3468, 0.629], ["Zn", 0.138, 0.5839, 0.8293], ["O", 0.98, 0.6368, 0.8303], ["O", 0.2106, 0.2971, 0.9146], ["O", 0.6759, 0.8435, 0.6304], ["O", 0.484, 0.0052, 0.6296], ["O", 0.1737, 0.8441, 0.6295], ["Zn", 0.369, 0.0213, 0.9365], ["O", 0.0262, 0.1638, 0.6823], ["Zr", 0.8648, 0.4261, 0.9314], ["Zn", 0.1962, 0.6926, 0.9401], ["Zn", 0.99, 0.0362, 0.8694], ["O", 0.124, 0.414, 0.8086], ["O", 0.8642, 0.8377, 0.853], ["Zn", 0.3578, 0.3137, 0.7645], ["Zr", 0.3946, 0.3344, 0.9324], ["O", 0.8268, 0.169, 0.7797], ["O", 0.0198, 0.0116, 0.9108], ["O", 0.5351, 0.4979, 0.9062], ["O", 0.0109, 0.4993, 0.965], ["O", 0.5471, 0.074, 0.7373], ["O", 0.5026, 0.4946, 0.9651], ["Zn", 0.1681, 0.1894, 0.6503], ["Zn", 0.537, 0.8343, 0.7772], ["O", 0.8845, 0.7994, 0.7878], ["Zr", 0.5083, 0.362, 0.6584], ["Zr", 0.8608, 0.9797, 0.7728], ["O", 0.6908, 0.9029, 0.7441], ["O", 0.5037, 0.1739, 0.6742], ["O", 0.3894, 0.8023, 0.7529]]}, "structure_after_r2scan": {"lattice_angstrom": [[9.228, 5.328, 0.0], [-9.228, 5.328, 0.0], [0.0, 0.0, 46.134]], "sites_fractional": [["Si", 0.9985, 0.5002, 0.594], ["Si", 0.1655, 0.8341, 0.594], ["Si", 0.9996, 0.0026, 0.5938], ["Si", 0.1667, 0.3366, 0.5937], ["Si", 0.3333, 0.6674, 0.5946], ["Si", 0.3325, 0.1668, 0.5938], ["Si", 0.4998, 0.503, 0.5937], ["Si", 0.6679, 0.8361, 0.5944], ["Si", 0.4958, 0.9998, 0.594], ["Si", 0.668, 0.3354, 0.5939], ["Si", 0.8328, 0.6701, 0.5928], ["Si", 0.8315, 0.166, 0.595], ["C", 0.1661, 0.6669, 0.581], ["C", 0.3314, 0.0008, 0.5801], ["C", 0.1672, 0.169, 0.5806], ["C", 0.3337, 0.5019, 0.5802], ["C", 0.4998, 0.8346, 0.5811], ["C", 0.5001, 0.3348, 0.5811], ["C", 0.6656, 0.6688, 0.5803], ["C", 0.833, 0.0014, 0.5804], ["C", 0.6653, 0.1671, 0.581], ["C", 0.8333, 0.5018, 0.5802], ["C", 0.0002, 0.836, 0.5804], ["C", 0.998, 0.3334, 0.5808], ["Si", 0.1666, 0.6665, 0.5398], ["Si", 0.3329, 0.0001, 0.5394], ["Si", 0.1668, 0.167, 0.5396], ["Si", 0.3334, 0.5004, 0.5395], ["Si", 0.4999, 0.8334, 0.5398], ["Si", 0.4999, 0.3334, 0.5397], ["Si", 0.6662, 0.6672, 0.5394], ["Si", 0.833, 0.0001, 0.5396], ["Si", 0.6665, 0.1666, 0.5398], ["Si", 0.8334, 0.5, 0.5394], ["Si", 0.0002, 0.834, 0.5395], ["Si", 0.9993, 0.3331, 0.5397], ["C", 0.1667, 0.5, 0.5259], ["C", 0.3333, 0.8333, 0.5259], ["C", 0.1667, 1.0, 0.5259], ["C", 0.3333, 0.3333, 0.5259], ["C", 0.5, 0.6667, 0.5259], ["C", 0.5, 0.1667, 0.5259], ["C", 0.6667, 0.5, 0.5259], ["C", 0.8333, 0.8333, 0.5259], ["C", 0.6667, 1.0, 0.5259], ["C", 0.8333, 0.3333, 0.5259], ["C", 0.0, 0.6667, 0.5259], ["C", 0.0, 0.1667, 0.5259], ["Si", 0.1667, 0.5, 0.4849], ["Si", 0.3333, 0.8333, 0.4849], ["Si", 0.1667, 1.0, 0.4849], ["Si", 0.3333, 0.3333, 0.4849], ["Si", 0.5, 0.6667, 0.4849], ["Si", 0.5, 0.1667, 0.4849], ["Si", 0.6667, 0.5, 0.4849], ["Si", 0.8333, 0.8333, 0.4849], ["Si", 0.6667, 1.0, 0.4849], ["Si", 0.8333, 0.3333, 0.4849], ["Si", 0.0, 0.6667, 0.4849], ["Si", 0.0, 0.1667, 0.4849], ["C", 0.1667, 0.6667, 0.4712], ["C", 0.3333, 0.0, 0.4712], ["C", 0.1667, 0.1667, 0.4712], ["C", 0.3333, 0.5, 0.4712], ["C", 0.5, 0.8333, 0.4712], ["C", 0.5, 0.3333, 0.4712], ["C", 0.6667, 0.6667, 0.4712], ["C", 0.8333, 0.0, 0.4712], ["C", 0.6667, 0.1667, 0.4712], ["C", 0.8333, 0.5, 0.4712], ["C", 0.0, 0.8333, 0.4712], ["C", 0.0, 0.3333, 0.4712], ["Si", 0.1667, 0.6667, 0.4303], ["Si", 0.3333, 0.0, 0.4303], ["Si", 0.1667, 0.1667, 0.4303], ["Si", 0.3333, 0.5, 0.4303], ["Si", 0.5, 0.8333, 0.4303], ["Si", 0.5, 0.3333, 0.4303], ["Si", 0.6667, 0.6667, 0.4303], ["Si", 0.8333, 0.0, 0.4303], ["Si", 0.6667, 0.1667, 0.4303], ["Si", 0.8333, 0.5, 0.4303], ["Si", 0.0, 0.8333, 0.4303], ["Si", 0.0, 0.3333, 0.4303], ["C", 1.0, 0.5, 0.4168], ["C", 0.1667, 0.8333, 0.4168], ["C", 0.0, 0.0, 0.4168], ["C", 0.1667, 0.3333, 0.4168], ["C", 0.3333, 0.6667, 0.4168], ["C", 0.3333, 0.1667, 0.4168], ["C", 0.5, 0.5, 0.4168], ["C", 0.6667, 0.8333, 0.4168], ["C", 0.5, 1.0, 0.4168], ["C", 0.6667, 0.3333, 0.4168], ["C", 0.8333, 0.6667, 0.4168], ["C", 0.8333, 0.1667, 0.4168], ["Si", 1.0, 0.5, 0.3757], ["Si", 0.1667, 0.8333, 0.3757], ["Si", 0.0, 0.0, 0.3757], ["Si", 0.1667, 0.3333, 0.3757], ["Si", 0.3333, 0.6667, 0.3757], ["Si", 0.3333, 0.1667, 0.3757], ["Si", 0.5, 0.5, 0.3757], ["Si", 0.6667, 0.8333, 0.3757], ["Si", 0.5, 1.0, 0.3757], ["Si", 0.6667, 0.3333, 0.3757], ["Si", 0.8333, 0.6667, 0.3757], ["Si", 0.8333, 0.1667, 0.3757], ["C", 0.1667, 0.6667, 0.362], ["C", 0.3333, 0.0, 0.362], ["C", 0.1667, 0.1667, 0.362], ["C", 0.3333, 0.5, 0.362], ["C", 0.5, 0.8333, 0.362], ["C", 0.5, 0.3333, 0.362], ["C", 0.6667, 0.6667, 0.362], ["C", 0.8333, 0.0, 0.362], ["C", 0.6667, 0.1667, 0.362], ["C", 0.8333, 0.5, 0.362], ["C", 0.0, 0.8333, 0.362], ["C", 0.0, 0.3333, 0.362], ["H", 0.1667, 0.6667, 0.3388], ["H", 0.3333, 0.0, 0.3388], ["H", 0.1667, 0.1667, 0.3388], ["H", 0.3333, 0.5, 0.3388], ["H", 0.5, 0.8333, 0.3388], ["H", 0.5, 0.3333, 0.3388], ["H", 0.6667, 0.6667, 0.3388], ["H", 0.8333, 0.0, 0.3388], ["H", 0.6667, 0.1667, 0.3388], ["H", 0.8333, 0.5, 0.3388], ["H", 0.0, 0.8333, 0.3388], ["H", 0.0, 0.3333, 0.3388], ["Si", 0.0033, 0.4993, 0.0003], ["Si", 0.1646, 0.8327, 0.9996], ["Si", 0.9996, 0.9961, 0.0015], ["Si", 0.1673, 0.3294, 0.0015], ["Si", 0.3327, 0.6655, 0.9982], ["Si", 0.3345, 0.1653, 0.0003], ["Si", 0.4984, 0.4958, 0.0006], ["Si", 0.6649, 0.8316, 0.9999], ["Si", 0.4982, 0.9989, 0.9998], ["Si", 0.6724, 0.3348, 0.9978], ["Si", 0.8336, 0.6667, 0.0012], ["Si", 0.8334, 0.1628, 0.9996], ["C", 0.1675, 0.6673, 0.0132], ["C", 0.332, 0.9978, 0.0133], ["C", 0.1672, 0.1631, 0.0145], ["C", 0.3333, 0.4989, 0.0133], ["C", 0.4995, 0.8326, 0.0131], ["C", 0.5035, 0.3317, 0.013], ["C", 0.665, 0.6648, 0.0134], ["C", 0.8327, 0.9975, 0.0137], ["C", 0.6679, 0.1664, 0.0124], ["C", 0.8353, 0.4998, 0.0132], ["C", 1.0, 0.8314, 0.0144], ["C", 0.9994, 0.3305, 0.0135], ["Si", 0.167, 0.6671, 0.0542], ["Si", 0.3328, 0.9992, 0.0544], ["Si", 0.1668, 0.1658, 0.0549], ["Si", 0.3334, 0.5002, 0.0543], ["Si", 0.4996, 0.833, 0.0541], ["Si", 0.5011, 0.3329, 0.0542], ["Si", 0.666, 0.6663, 0.0545], ["Si", 0.8329, 0.9996, 0.0546], ["Si", 0.667, 0.1669, 0.054], ["Si", 0.8334, 0.4997, 0.0543], ["Si", 0.0003, 0.8329, 0.055], ["Si", 0.9995, 0.3326, 0.0545], ["C", 0.1667, 0.5, 0.0681], ["C", 0.3333, 0.8333, 0.0681], ["C", 0.1667, 1.0, 0.0681], ["C", 0.3333, 0.3333, 0.0681], ["C", 0.5, 0.6667, 0.0681], ["C", 0.5, 0.1667, 0.0681], ["C", 0.6667, 0.5, 0.0681], ["C", 0.8333, 0.8333, 0.0681], ["C", 0.6667, 1.0, 0.0681], ["C", 0.8333, 0.3333, 0.0681], ["C", 0.0, 0.6667, 0.0681], ["C", 0.0, 0.1667, 0.0681], ["Si", 0.1667, 0.5, 0.1092], ["Si", 0.3333, 0.8333, 0.1092], ["Si", 0.1667, 1.0, 0.1092], ["Si", 0.3333, 0.3333, 0.1092], ["Si", 0.5, 0.6667, 0.1092], ["Si", 0.5, 0.1667, 0.1092], ["Si", 0.6667, 0.5, 0.1092], ["Si", 0.8333, 0.8333, 0.1092], ["Si", 0.6667, 1.0, 0.1092], ["Si", 0.8333, 0.3333, 0.1092], ["Si", 0.0, 0.6667, 0.1092], ["Si", 0.0, 0.1667, 0.1092], ["C", 0.1667, 0.6667, 0.1228], ["C", 0.3333, 0.0, 0.1228], ["C", 0.1667, 0.1667, 0.1228], ["C", 0.3333, 0.5, 0.1228], ["C", 0.5, 0.8333, 0.1228], ["C", 0.5, 0.3333, 0.1228], ["C", 0.6667, 0.6667, 0.1228], ["C", 0.8333, 0.0, 0.1228], ["C", 0.6667, 0.1667, 0.1228], ["C", 0.8333, 0.5, 0.1228], ["C", 0.0, 0.8333, 0.1228], ["C", 0.0, 0.3333, 0.1228], ["Si", 0.1667, 0.6667, 0.1637], ["Si", 0.3333, 0.0, 0.1637], ["Si", 0.1667, 0.1667, 0.1637], ["Si", 0.3333, 0.5, 0.1637], ["Si", 0.5, 0.8333, 0.1637], ["Si", 0.5, 0.3333, 0.1637], ["Si", 0.6667, 0.6667, 0.1637], ["Si", 0.8333, 0.0, 0.1637], ["Si", 0.6667, 0.1667, 0.1637], ["Si", 0.8333, 0.5, 0.1637], ["Si", 0.0, 0.8333, 0.1637], ["Si", 0.0, 0.3333, 0.1637], ["C", 1.0, 0.5, 0.1773], ["C", 0.1667, 0.8333, 0.1773], ["C", 0.0, 0.0, 0.1773], ["C", 0.1667, 0.3333, 0.1773], ["C", 0.3333, 0.6667, 0.1773], ["C", 0.3333, 0.1667, 0.1773], ["C", 0.5, 0.5, 0.1773], ["C", 0.6667, 0.8333, 0.1773], ["C", 0.5, 1.0, 0.1773], ["C", 0.6667, 0.3333, 0.1773], ["C", 0.8333, 0.6667, 0.1773], ["C", 0.8333, 0.1667, 0.1773], ["Si", 1.0, 0.5, 0.2183], ["Si", 0.1667, 0.8333, 0.2183], ["Si", 0.0, 0.0, 0.2183], ["Si", 0.1667, 0.3333, 0.2183], ["Si", 0.3333, 0.6667, 0.2183], ["Si", 0.3333, 0.1667, 0.2183], ["Si", 0.5, 0.5, 0.2183], ["Si", 0.6667, 0.8333, 0.2183], ["Si", 0.5, 1.0, 0.2183], ["Si", 0.6667, 0.3333, 0.2183], ["Si", 0.8333, 0.6667, 0.2183], ["Si", 0.8333, 0.1667, 0.2183], ["C", 0.1667, 0.6667, 0.232], ["C", 0.3333, 0.0, 0.232], ["C", 0.1667, 0.1667, 0.232], ["C", 0.3333, 0.5, 0.232], ["C", 0.5, 0.8333, 0.232], ["C", 0.5, 0.3333, 0.232], ["C", 0.6667, 0.6667, 0.232], ["C", 0.8333, 0.0, 0.232], ["C", 0.6667, 0.1667, 0.232], ["C", 0.8333, 0.5, 0.232], ["C", 0.0, 0.8333, 0.232], ["C", 0.0, 0.3333, 0.232], ["H", 0.1667, 0.6667, 0.2552], ["H", 0.3333, 0.0, 0.2552], ["H", 0.1667, 0.1667, 0.2552], ["H", 0.3333, 0.5, 0.2552], ["H", 0.5, 0.8333, 0.2552], ["H", 0.5, 0.3333, 0.2552], ["H", 0.6667, 0.6667, 0.2552], ["H", 0.8333, 0.0, 0.2552], ["H", 0.6667, 0.1667, 0.2552], ["H", 0.8333, 0.5, 0.2552], ["H", 0.0, 0.8333, 0.2552], ["H", 0.0, 0.3333, 0.2552], ["O", 0.561, 0.7274, 0.8686], ["O", 0.0018, 0.999, 0.7387], ["O", 0.0045, 0.6826, 0.684], ["Zr", 0.6611, 0.1412, 0.8722], ["Zn", 0.1764, 0.6904, 0.7042], ["Zr", 0.6682, 0.6272, 0.8768], ["O", 0.6827, 0.0154, 0.6818], ["O", 0.3823, 0.3072, 0.8045], ["Zn", 0.162, 0.4989, 0.6507], ["O", 0.9928, 0.4987, 0.6301], ["O", 0.8247, 0.0879, 0.8566], ["O", 0.7822, 0.7297, 0.9127], ["Zn", 0.7849, 0.5819, 0.7718], ["Zn", 0.8452, 0.4585, 0.8561], ["O", 0.1692, 0.5196, 0.6912], ["O", 0.3279, 0.6651, 0.9634], ["O", 0.3353, 0.3246, 0.6824], ["Zr", 0.9158, 0.2294, 0.819], ["O", 0.7398, 0.2637, 0.8312], ["O", 0.3392, 0.1672, 0.9649], ["O", 0.2787, 0.7454, 0.8447], ["O", 0.6037, 0.9916, 0.9039], ["O", 0.5031, 0.5059, 0.6298], ["O", 0.6638, 0.8308, 0.9639], ["Zn", 0.3266, 0.4947, 0.7047], ["O", 0.1979, 0.8688, 0.7965], ["O", 0.1562, 0.2201, 0.86], ["Zn", 0.6421, 0.9806, 0.944], ["Zn", 0.6811, 0.8849, 0.8416], ["Zn", 0.1933, 0.2578, 0.8179], ["O", 0.6739, 0.3427, 0.63], ["O", 0.9997, 0.0144, 0.6292], ["O", 0.6719, 0.8518, 0.8017], ["Zr", 0.9738, 0.8131, 0.9344], ["O", 0.1638, 0.3084, 0.9664], ["O", 0.8366, 0.1507, 0.9632], ["Zn", 0.477, 0.1614, 0.714], ["Zr", 0.3091, 0.9676, 0.6595], ["Zn", 0.654, 0.1396, 0.6519], ["O", 0.1782, 0.9667, 0.8481], ["O", 0.6964, 0.3481, 0.9619], ["O", 0.9966, 0.9884, 0.9655], ["Zr", 0.5694, 0.311, 0.8186], ["Zr", 0.161, 0.1602, 0.7126], ["Zn", 0.6582, 0.1763, 0.7701], ["O", 0.3257, 0.1298, 0.7412], ["O", 0.7486, 0.3413, 0.8927], ["O", 0.471, 0.1611, 0.8526], ["O", 0.8334, 0.6789, 0.9655], ["O", 0.3821, 0.1571, 0.9099], ["O", 0.6672, 0.4874, 0.8454], ["O", 0.8402, 0.8412, 0.6839], ["O", 0.3599, 0.8698, 0.6907], ["Zr", 0.8442, 0.9929, 0.6605], ["Zr", 0.1317, 0.3762, 0.8848], ["O", 0.9958, 0.0851, 0.8071], ["O", 0.4732, 0.0837, 0.7953], ["Zr", 0.0007, 0.8113, 0.8233], ["O", 0.2796, 0.5725, 0.8919], ["O", 0.4899, 0.6849, 0.6928], ["O", 0.9774, 0.627, 0.9193], ["O", 0.8336, 0.6716, 0.6281], ["Zr", 0.3514, 0.9585, 0.8298], ["Zr", 0.4026, 0.7841, 0.8823], ["O", 0.8211, 0.1544, 0.6306], ["Zn", 0.2792, 0.1341, 0.8748], ["Zr", 0.3097, 0.9306, 0.7581], ["Zr", 0.5468, 0.8784, 0.7116], ["Zn", 0.5064, 0.6848, 0.6511], ["O", 0.1409, 0.8075, 0.734], ["O", 0.684, 0.4707, 0.6797], ["O", 0.2618, 0.35, 0.7365], ["O", 0.6782, 0.3801, 0.7804], ["Zr", 0.8623, 0.5528, 0.6555], ["Zr", 0.9529, 0.8, 0.7136], ["Zr", 0.0186, 0.1627, 0.9396], ["O", 0.3333, 0.1678, 0.6303], ["O", 0.5258, 0.9519, 0.8496], ["O", 0.2988, 0.8368, 0.9115], ["Zn", 0.6453, 0.6575, 0.9449], ["O", 0.1892, 0.0202, 0.6861], ["O", 0.4968, 0.0035, 0.9643], ["O", 0.3342, 0.6609, 0.6302], ["O", 0.8037, 0.6477, 0.7345], ["O", 0.1527, 0.8366, 0.9631], ["O", 0.0004, 0.3989, 0.8567], ["O", 0.9697, 0.3046, 0.9158], ["O", 0.1681, 0.3428, 0.6291], ["Zn", 0.1304, 0.5648, 0.8291], ["O", 0.9719, 0.6174, 0.83], ["O", 0.2062, 0.2829, 0.9147], ["O", 0.6742, 0.8393, 0.6303], ["O", 0.4824, 0.0017, 0.6295], ["O", 0.1709, 0.8395, 0.6293], ["Zn", 0.3567, 0.006, 0.9375], ["O", 0.0229, 0.1553, 0.6824], ["Zr", 0.8602, 0.4162, 0.9319], ["Zn", 0.1875, 0.6807, 0.9408], ["Zn", 0.9649, 0.017, 0.8702], ["O", 0.116, 0.3932, 0.8088], ["O", 0.8591, 0.819, 0.8533], ["Zn", 0.3517, 0.2969, 0.7647], ["Zr", 0.3921, 0.324, 0.9324], ["O", 0.8164, 0.1482, 0.7806], ["O", 0.0095, 0.0011, 0.9108], ["O", 0.5304, 0.4808, 0.9051], ["O", 0.0094, 0.4974, 0.9648], ["O", 0.5407, 0.0595, 0.7375], ["O", 0.4994, 0.4888, 0.9647], ["Zn", 0.167, 0.1861, 0.6502], ["Zn", 0.5313, 0.8133, 0.7755], ["O", 0.8808, 0.7845, 0.7879], ["Zr", 0.5055, 0.3554, 0.6581], ["Zr", 0.8535, 0.9615, 0.7731], ["O", 0.6861, 0.8885, 0.7435], ["O", 0.502, 0.1677, 0.6743], ["O", 0.3832, 0.7867, 0.7519]]}, "definitions": "The barrier for holes is the channel's valence edge less the insulator's, and that for electrons is the insulator's conduction edge less the channel's. By our own rule, the glass's valence edge passes over one filled level for every 20 anions, which in oxides usually puts it 0.2 to 0.7 eV under the highest, and with nitrogen can put it further. Its conduction edge passes over up to as many empty levels that are spread over fewer than ten atoms.", "run_times": ["r²SCAN and HSE06 on the channel's crystal (8 atoms): 8 s on 16 vCPUs (Intel Xeon).", "melt, quench and vibrations of the glass with PET-MAD, 6 runs (115 atoms): 921 to 3,405 s each on 4 vCPUs (AMD EPYC, Intel Xeon).", "r²SCAN relaxation of the glass in the DFT code, 6 runs (115 atoms): 281 to 724 s each on 16 vCPUs (Intel Xeon).", "levels of the glass in the DFT code, once with HSE06 and twice with dielectric-dependent PBE0, 6 runs (115 atoms): 456 to 703 s each on 16 vCPUs (Intel Xeon).", "melt and quench of the insulator on the channel with PET-MAD, 10 runs (285 atoms): 1,230 to 1,763 s each on 16 vCPUs (AMD EPYC).", "r²SCAN relaxation of the stack in the DFT code, 10 runs (381 atoms): 148 to 641 s each on 16 vCPUs (AMD EPYC, Intel Xeon)."]}